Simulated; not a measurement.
{"material": "amorphous Si₅₀Al₃₄P₁₆ oxide", "family": "silicate glasses and oxynitrides", "design": {"base": "Si", "second": "Al", "second_percent": 34, "third": "P", "third_percent": 16, "fourth": null, "fourth_percent": 0, "nitrogen": 0}, "nominal_atomic_percent": {"Al": 11.68, "O": 65.64, "P": 5.5, "Si": 17.18}, "method": "One cell of this glass, which learned potentials quenched from the melt and DFT then relaxed. One cell's values scatter about the glass's. Springs kept the hot anions from pairing. So fast a quench leaves more disorder than a real glass has, and the composition may really crystallise or unmix. VASP then calculated the cells in r²SCAN+rVV10 at one k-point, without spin. A cell counts as relaxed if no force is over 0.15 eV/Å. A learned potential proposes how the ions follow a strain or a field, and directions in which it slides are pinned. That can leave one cell's modulus a fifth too high. The moduli are Voigt's averages, an upper bound. Neighbours are counted within 1.32 times the cation's usual distance to its three nearest anions, and their means are over the cations. The mean bond length averages each kind of bond's median. The formation energy is from the elements' crystals and molecules, whose runs had their own cutoff and k-meshes, with no correction. The electrons' responses are plain r²SCAN's. The spectrum is of independent electrons on a finer mesh, with the empty bands raised by HSE06's shift. Tauc's line is fitted where α is 30,000 to 200,000 per cm, and no gap is given where it ends well below the cells' lowest transitions. The index is at 633 nm, from ε∞ in a finite field, with that spectrum's dispersion.", "check_against_measurements": {"summary": "Against measurements on dense films and bulk glasses of oxides and oxynitrides, this method's mean error, and its root-mean-square error in a change, were: density 1% low and 5% (45 cases); Young's modulus 18% low and 21% (29 cases); index 1% high and 3% (34 cases); dielectric constant κ 3% low and 37% (76 cases); Tauc gap 13% low and 23% (31 cases, and 1 with no value). Over amorphous materials of all sorts, they were 1% high and 2% for 50 bond lengths, and 1% high and 13% for 53 coordination numbers. No formation energy or thermal conductivity was compared.", "properties": {"density": {"bar": "met", "least_change_taken_as_resolved": "12%"}, "Young's modulus": {"bar": "missed, with an error in a change of 21% (23% among films), against a bar of 11% and 64% for predicting no change", "least_change_taken_as_resolved": "26%"}, "refractive index": {"bar": "missed, with an error in a change of 4.1% among films, against a bar of 3.5% and 19% for predicting no change", "least_change_taken_as_resolved": "7%"}, "dielectric constant κ": {"bar": "missed, with an error in a change of 37% (45% among films), against a bar of 15% and 90% for predicting no change", "least_change_taken_as_resolved": "57%"}, "Tauc gap": {"bar": "missed, with an error in a change of 23%, against a bar of 9% and 39% for predicting no change", "least_change_taken_as_resolved": "26%"}, "mean bond length": {"bar": "missed, with an error in a change of 2.7% among films, against a bar of 2% and 22% for predicting no change", "least_change_taken_as_resolved": "4%"}, "mean coordination number": {"bar": "missed, with an error in a change of 13% (15% among films), against a bar of 10% and 69% for predicting no change", "least_change_taken_as_resolved": "17%"}}}, "atoms_in_the_cell": {"Al": 12, "O": 67, "P": 6, "Si": 17}, "density_g_per_cm3": 2.488, "youngs_modulus_gpa": 73.13, "mean_coordination": 4.114, "mean_bond_length_angstrom": 1.661, "formation_energy_ev_per_atom": -2.913, "bulk_modulus_gpa": 48.243, "shear_modulus_gpa": 29.314, "failures": [], "structure_from_the_learned_potential": {"cubic_cell_side_angstrom": 11.158, "positions_angstrom": {"Al": [[2.004, 2.712, 1.45], [1.949, 0.446, 5.012], [1.451, 5.67, 8.424], [8.684, 10.4, 2.439], [7.438, 6.176, 5.922], [9.735, 4.117, 9.771], [5.506, 4.057, 5.829], [10.743, 5.226, 6.177], [10.91, 4.608, 2.587], [7.878, 0.472, 7.626], [10.993, 1.386, 3.026], [1.656, 10.674, 9.064]], "O": [[5.859, 6.868, 0.217], [9.662, 9.605, 10.289], [5.098, 3.789, 4.212], [7.119, 7.129, 4.552], [2.479, 6.986, 8.033], [4.747, 10.277, 1.9], [4.913, 7.767, 8.215], [7.148, 10.647, 6.413], [4.895, 0.446, 5.73], [6.911, 1.088, 8.919], [9.225, 10.74, 8.047], [5.147, 5.137, 8.67], [1.578, 3.155, 11.028], [8.86, 3.17, 10.959], [9.761, 9.316, 1.707], [9.9, 3.695, 6.227], [7.44, 2.575, 2.044], [8.769, 5.144, 8.739], [4.81, 2.75, 6.765], [3.145, 0.27, 3.743], [5.441, 5.769, 6.26], [0.235, 0.303, 1.691], [2.507, 1.033, 1.134], [0.739, 5.664, 1.536], [7.22, 6.738, 7.609], [5.261, 0.423, 10.83], [0.07, 3.531, 8.965], [6.894, 4.641, 0.732], [8.253, 7.676, 0.297], [6.257, 9.216, 0.002], [9.244, 0.872, 2.976], [0.498, 1.168, 4.556], [3.296, 3.412, 2.298], [6.663, 8.111, 2.226], [4.867, 2.733, 9.717], [0.384, 9.723, 8.37], [4.439, 0.756, 8.183], [10.229, 5.376, 10.896], [0.175, 5.313, 4.255], [2.742, 1.289, 6.385], [2.159, 9.845, 1.835], [6.805, 0.893, 4.1], [7.376, 4.244, 5.956], [1.32, 10.487, 10.796], [0.455, 2.961, 2.42], [11.017, 7.616, 0.239], [3.348, 8.791, 3.765], [3.024, 9.648, 8.601], [2.966, 5.321, 4.056], [3.539, 8.502, 6.221], [4.885, 5.528, 2.28], [8.273, 9.484, 3.844], [1.384, 6.023, 10.229], [4.265, 4.835, 11.028], [9.211, 6.239, 6.243], [2.648, 4.044, 8.879], [1.706, 1.324, 9.011], [8.581, 2.82, 4.385], [9.417, 8.014, 8.346], [1.645, 9.853, 5.337], [1.654, 7.398, 4.942], [7.281, 10.97, 1.529], [9.236, 4.475, 2.163], [1.426, 5.109, 6.323], [8.153, 2.008, 6.742], [10.942, 6.007, 7.835], [5.83, 9.533, 4.395]], "P": [[0.312, 6.125, 0.128], [2.537, 8.665, 5.081], [1.531, 11.019, 1.018], [8.545, 3.157, 5.887], [6.8, 7.966, 0.706], [4.206, 1.333, 6.771]], "Si": [[5.639, 6.403, 7.791], [5.896, 10.636, 0.815], [5.442, 1.251, 9.445], [9.281, 6.46, 7.951], [4.061, 4.456, 3.194], [9.712, 8.58, 0.33], [1.437, 2.828, 9.481], [8.196, 3.741, 1.146], [1.679, 5.747, 4.854], [4.196, 4.177, 9.551], [3.435, 10.177, 2.82], [7.894, 1.766, 3.326], [5.474, 5.36, 0.801], [3.387, 8.273, 7.902], [6.27, 10.908, 5.147], [7.009, 8.527, 3.837], [9.995, 9.521, 8.683]]}}, "structure_relaxed_by_dft": {"cubic_cell_side_angstrom": 11.118, "positions_angstrom": {"Al": [[2.006, 2.704, 1.441], [1.912, 0.435, 5.01], [1.451, 5.656, 8.371], [8.658, 10.374, 2.429], [7.414, 6.146, 5.873], [9.689, 4.085, 9.732], [5.491, 4.044, 5.818], [10.704, 5.205, 6.168], [10.878, 4.595, 2.584], [7.848, 0.467, 7.598], [10.939, 1.386, 3.016], [1.655, 10.63, 9.035]], "O": [[5.822, 6.871, 0.209], [9.637, 9.587, 10.244], [5.122, 3.758, 4.194], [7.105, 7.092, 4.5], [2.508, 6.954, 8.001], [4.719, 10.213, 1.889], [4.936, 7.76, 8.204], [7.097, 10.582, 6.417], [4.856, 0.434, 5.719], [6.884, 1.093, 8.886], [9.235, 10.741, 8.001], [5.141, 5.117, 8.629], [1.584, 3.154, 10.981], [8.823, 3.137, 10.924], [9.702, 9.257, 1.702], [9.865, 3.671, 6.213], [7.375, 2.588, 2.041], [8.723, 5.109, 8.7], [4.774, 2.744, 6.739], [3.107, 0.257, 3.738], [5.431, 5.763, 6.23], [0.219, 0.292, 1.69], [2.487, 1.021, 1.128], [0.742, 5.645, 1.525], [7.224, 6.715, 7.571], [5.225, 0.439, 10.802], [0.052, 3.494, 8.926], [6.872, 4.652, 0.706], [8.224, 7.634, 0.25], [6.263, 9.21, 11.1], [9.199, 0.889, 2.948], [0.455, 1.145, 4.553], [3.301, 3.398, 2.286], [6.68, 8.101, 2.192], [4.839, 2.734, 9.688], [0.406, 9.661, 8.327], [4.408, 0.759, 8.157], [10.2, 5.344, 10.843], [0.193, 5.279, 4.254], [2.711, 1.292, 6.364], [2.135, 9.794, 1.827], [6.767, 0.898, 4.108], [7.351, 4.226, 5.941], [1.297, 10.444, 10.758], [0.462, 2.95, 2.413], [10.985, 7.583, 0.218], [3.323, 8.74, 3.759], [3.037, 9.622, 8.598], [2.987, 5.278, 4.082], [3.554, 8.488, 6.209], [4.878, 5.524, 2.281], [8.247, 9.481, 3.85], [1.393, 5.995, 10.183], [4.231, 4.845, 10.984], [9.181, 6.211, 6.201], [2.63, 4.032, 8.828], [1.714, 1.308, 8.977], [8.548, 2.815, 4.366], [9.358, 8.001, 8.309], [1.635, 9.806, 5.339], [1.668, 7.353, 4.974], [7.243, 10.952, 1.547], [9.202, 4.464, 2.16], [1.43, 5.07, 6.341], [8.106, 1.989, 6.702], [10.892, 5.997, 7.816], [5.797, 9.49, 4.367]], "P": [[0.319, 6.095, 0.113], [2.535, 8.626, 5.086], [1.512, 10.971, 1.017], [8.513, 3.139, 5.867], [6.785, 7.951, 0.677], [4.173, 1.33, 6.746]], "Si": [[5.639, 6.389, 7.766], [5.865, 10.611, 0.816], [5.412, 1.255, 9.412], [9.216, 6.442, 7.916], [4.074, 4.431, 3.19], [9.678, 8.543, 0.311], [1.431, 2.815, 9.435], [8.156, 3.736, 1.141], [1.695, 5.705, 4.868], [4.17, 4.176, 9.512], [3.413, 10.125, 2.817], [7.843, 1.766, 3.311], [5.447, 5.362, 0.792], [3.405, 8.253, 7.89], [6.233, 10.858, 5.14], [6.994, 8.504, 3.811], [9.968, 9.496, 8.636]]}}, "run_times": ["melt and quench on the learned potential PET-MAD-S 1.6 (with VASP's single points, to correct its pressure), 6 runs (96 to 102 atoms): 3,460 to 9,320 s each on 4 vCPUs (AMD EPYC, Intel Xeon).", "r²SCAN+rVV10 relaxation in VASP, 6 runs (96 to 102 atoms): 373 to 1,017 s each on 16 vCPUs (AMD EPYC).", "r²SCAN response to a field in VASP, 4 runs (96 to 102 atoms): 515 to 1,625 s each on 16 vCPUs (AMD EPYC, Intel Xeon).", "r²SCAN+rVV10 force constants in VASP, 4 runs (96 to 102 atoms): 367 to 770 s each on 16 vCPUs (AMD EPYC, Intel Xeon).", "r²SCAN+rVV10 elastic constants in VASP, 6 runs (96 to 102 atoms): 689 to 1,174 s each on 16 vCPUs (AMD EPYC, Intel Xeon).", "HSE06 levels in VASP, 4 runs (96 to 102 atoms): 126 to 177 s each on 16 vCPUs (AMD EPYC, Intel Xeon).", "r²SCAN optical spectrum in VASP, 4 runs (96 to 102 atoms): 908 to 1,026 s each on 16 vCPUs (AMD EPYC).", "r²SCAN response to a field in VASP (again, by damped steps, as the Born charges had missed their sum rule) (96 atoms): 2,091 s on 16 vCPUs (AMD EPYC)."]}